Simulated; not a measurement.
{"formula": "Ba2ScO3Cl", "space_group": "P4/nmm", "property": "refractive index and optical absorption", "method": {"name": "r²SCAN by independent particles, moved to HSE06's gap, without excitons, local fields, phonons or spin–orbit coupling", "program": "dft", "known_error": "In our tests on 54 crystals with direct gaps over 1.2 eV, it missed the refractive index measured below the gap by 3% on average, while Abbe numbers were about a quarter too high, and absorption near the edge was often only half the measured."}, "notes": ["The remaining notes are on the crystal's structure and ground state.", "The gap in r²SCAN is typically 20 to 30% too narrow, by our tests."], "values": {"refractive_index_at_long_wavelengths": 1.91, "electronic_permittivity": 3.64, "refractive_index_at_589_nm": 1.94, "refractive_index_at_589_nm_by_polarisation": {"across c": 1.93, "along c": 1.96}, "birefringence_at_long_wavelengths": 0.027, "birefringence_at_589_nm": 0.028, "abbe_number": 40, "onset_of_direct_absorption_at_1_per_μm_eV": 5.76, "onset_above_band_gap_eV": 0.8, "onset_of_direct_absorption_at_10_per_μm_eV": 6.16, "direct_absorption_at_589_nm_per_μm": 0, "efficiency_of_an_ideal_solar_cell_0.5_μm_thick_by_direct_absorption_percent": 0.0}, "structure": {"origin_choice": 2, "cell": {"a": 4.201, "c": 14.888}, "sites": [["Ba", "2c", 0.25, 0.25, 0.0962], ["Ba", "2c", 0.25, 0.25, 0.349], ["Sc", "2c", 0.25, 0.25, 0.7874], ["O", "2c", 0.25, 0.25, 0.9195], ["O", "4f", 0.75, 0.25, 0.2333], ["Cl", "2c", 0.25, 0.25, 0.577]], "relaxed_in": "r²SCAN", "starting_structure": "a calculated one from the Open Quantum Materials Database"}, "ground_state": {"method": "r²SCAN", "program": "dft", "energy_above_hull_meV_per_atom": 0, "magnetic_order": "none"}, "notes_on_the_results": {"notes": ["Every transition is moved up by 1.02 eV, which makes the least direct gap 5.22 eV, as in HSE06. The band gap in HSE06 is 4.95 eV, and without phonons nothing is absorbed between the two.", "The transition across r²SCAN's least direct gap, at Γ, is forbidden or nearly so: its Kane energy 2|p|²/m is under 0.01 eV. The first transition at that point whose mean Kane energy is 1 eV or more lies 0.57 eV higher.", "Direct absorption that is under 1 per μm, but can still matter in a thick piece, begins at the least direct gap of 5.22 eV.", "Some polarisation reaches 1 per μm at 5.75 eV, and at 6.18 eV all of them do, a spread of 0.43 eV. By axis, it is first reached at 5.75 eV across c and 6.18 eV along c.", "Up to 12 eV, the mean ε₂, smoothed by 0.1 eV, has a peak of 6.1 at 9.9 eV.", "The onsets share the error of HSE06's gap. In our tests on crystals other than halides to which it gave 4 to 6 eV, HSE06 missed 14 measured band gaps by 0.4 eV on average, nearly always too narrow, and 28 edges of absorption by as much, either way."]}, "run_times": {"this_property": ["HSE06 single point with band energies (14 atoms, 36 k-points, bands at 2 k-points): 21 s on 16 vCPUs (Intel Xeon).", "r²SCAN single point with independent-particle optics (14 atoms, 64 k-points, 16-point k-mesh for the optics, 138 bands, k·p interpolation between the k-points): 67 s on 4 vCPUs (Intel Xeon).", "r²SCAN single point with independent-particle optics (14 atoms, 64 k-points, 1 k-point for the optics, 58 empty bands): 23 s on 4 vCPUs (Intel Xeon).", "Together these used 12 vCPU-minutes."]}}